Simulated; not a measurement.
{"formula": "Am2Sn2O7", "space_group": "Fd-3m", "property": "relaxed structure and formation energy", "method": {"name": "r²SCAN", "program": "dft", "known_error": "On compounds of Pa to Cm in our tests, with or without rVV10, it missed over 50 measured formation enthalpies by 0.07 to 0.08 eV per atom and 147 volumes by 2.2% on average."}, "notes": ["DFT took every step of the relaxation. No distortion of lower symmetry was looked for, except any that an order of spins or orbitals brings, so the crystal may be unstable against one.", "The values with spin–orbit coupling rest on a further run, with no atom moved and the spins started along c. All the others leave it out. With Pa to Cm we haven't tested the coupling's effect on the formation energy against measurement, and it can differ much between functionals and between programs.", "The hull is built from a list of measured and predicted phases of these elements, in the same method. Most of those were relaxed by a learned potential and then loosely by DFT, which in a few left the potential's cell as it was.", "In our tests the cohesive energies of Th to Cm missed by up to 1 eV per atom.", "The density takes Am's mass number as 243.", "A label such as O1 counts that element's sites, in the structure's order.", "Our list of phases has no other structure of this formula, so none was compared.", "Nearly all the compounds of Am from which the hull is built are copies of like elements' compounds, so a missing competing phase is likelier than usual.", "A partly filled 5f shell has several states in r²SCAN, and a calculation can end in one that is up to 0.1 eV per atom above the lowest, with another gap and another ranking of the magnetic orders. In our tests against measurement, r²SCAN bound trivalent americium too weakly, by about 0.8 eV for each Am atom, and tetravalent by 0.4. So it can make americium divalent where it really isn't.", "The moments on americium are the spins alone, without the orbital moment. In trivalent americium, the usual kind, the orbital moment cancels the spin, so americium may really have no moment.", "Americium has no stable isotope, so this crystal is radioactive.", "Its two gaps alone don't show whether spin–orbit coupling has inverted the bands.", "With spin–orbit coupling a gap in r²SCAN is usually too narrow, unless the bands are inverted, so it needn't be nearer the real one than the gap without.", "r²SCAN can choose the wrong magnetic order, or give one to a crystal that really has none."], "structure": {"origin_choice": 2, "cell": {"a": 10.571}, "sites": [["Am", "16c", 0, 0, 0], ["Sn", "16d", 0.5, 0.5, 0.5], ["O", "8a", 0.125, 0.125, 0.125], ["O", "48f", 0.4165, 0.125, 0.125]], "relaxed_in": "r²SCAN", "before_relaxation": {"source": "a guess, made by putting other elements into another crystal's structure, with its cell estimated from like compounds, by learned potentials and a fit to DFT's volumes", "space_group": "Fd-3m", "origin_choice": 2, "cell": {"a": 10.554}, "sites": [["Am", "16c", 0, 0, 0], ["Sn", "16d", 0.5, 0.5, 0.5], ["O", "8a", 0.125, 0.125, 0.125], ["O", "48f", 0.4139, 0.125, 0.125]]}}, "values": {"formation_energy_eV_per_atom": -2.583, "energy_above_hull_meV_per_atom": 0, "cohesive_energy_eV_per_atom": 5.4, "band_gap_eV": 0.43, "gap_is_direct": true, "least_direct_gap_eV": 0.43, "density_g_per_cm3": 9.4, "volume_Å3_per_atom": 13.42, "magnetic_order": "ferromagnetic", "kind_of_order_is_decided_in_this_method": true, "net_moment_μB_per_formula_unit": 12.0, "formation_energy_with_spin_orbit_eV_per_atom": -2.598, "band_gap_with_spin_orbit_eV": 0.27, "dimensions_of_bonding": 3, "is_polar": false, "nearest_neighbours_Å": {"Sn–O": 2.07, "Am–O": 2.29}, "neighbours": {"Am": "8 O (2 at 2.29 and 6 at 2.57 Å, the nearest two 180° apart)", "Sn": "6 O at 2.07 Å [SnO₆ octahedron, angles 82 to 98°]", "O1": "4 Am at 2.29 Å", "O2": "2 Sn at 2.07 Å (129° apart) and 2 Am at 2.57 Å"}, "shortest_distances_of_other_pairs_Å": {"Am–Am": 3.74, "Am–Sn": 3.74, "Sn–Sn": 3.74}, "lowest_mixture_of_other_formulas": [{"formula": "Am7O12", "space_group": "R-3", "share_of_atoms": 0.493, "formation_energy_eV_per_atom": -3.207, "structure_is_by_analogy": true}, {"formula": "SnO2", "space_group": "P4_2/mnm", "share_of_atoms": 0.487, "formation_energy_eV_per_atom": -1.869, "structure_is_from": "the Materials Project"}, {"formula": "Sn", "share_of_atoms": 0.019}], "energy_above_that_mixture_meV_per_atom": -90}, "notes_on_the_results": {"notes": ["Through its 8 O, Am shares edges with 6 Am and 6 Sn. Through its 6 O, Sn shares edges with 6 Am, and corners with 6 Sn (Sn–O–Sn 129°).", "The formation energy is relative to distorted double hcp Am (antiferromagnetic in r²SCAN, unlike the real metal), grey Sn and O₂ molecules.", "The relaxed crystal is itself among the listed phases, one built by analogy with a form of Sm₂Sn₂O₇.", "The band gap is direct, at Γ. Both edges of the gap belong to the majority spin. The valence bands are as high at a point near k = (0.25, 0.25, 0), to within 0.01 eV. r²SCAN puts the filled 5f levels of americium too high and the empty ones too low, so the real gap may be much wider than r²SCAN's, as it was by 1.5 to 2 eV in our tests of three dioxides. Here k is in the reciprocal axes of the conventional cell."]}, "run_times": {"relaxation_and_ground_state": ["r²SCAN single point, 5 runs (22 atoms, spin-polarised): from 23 s (4×4×4 k-mesh, light settings) to 40 s (5×5×5 k-mesh) on 4 vCPUs, summing to 2.8 min.", "r²SCAN single point, 5 runs (44 atoms, spin-polarised): from 28 s (32 k-points, light settings) to 86 s (64 k-points) on 16 vCPUs (Intel Xeon), summing to 4.5 min.", "r²SCAN relaxation (22 atoms, 4×4×4 k-mesh, spin-polarised, 5 steps): 25 s on 16 vCPUs (AMD EPYC).", "r²SCAN single point with band energies, 2 runs (22 atoms, 128 k-points, spin-polarised): 22 s (bands at 33 k-points) and 23 s (bands at 9 k-points) on 16 vCPUs (Intel Xeon).", "r²SCAN single point with band energies (22 atoms, 4×4×4 k-mesh, bands at 8 k-points, spin-polarised): 37 s on 4 vCPUs (AMD EPYC).", "r²SCAN+SOC single point with band energies, 2 runs (22 atoms, 4×4×4 k-mesh): 4.5 min (bands at 8 k-points) and 7.6 min (with a search for the band edges over many further k-points) on 16 vCPUs (Intel Xeon).", "Together these used 5.0 vCPU-hours."]}}